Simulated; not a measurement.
{"formula": "Ba5Ga5Sn", "space_group": "P-6m2", "property": "vacancy", "of": {"defect": "Ba vacancy", "site": ["Ba", "2i", "2/3", "1/3", 0.2055], "charge": 0}, "method": {"name": "r²SCAN supercell, relaxed in a fixed cell", "program": "dft", "known_error": "In 25 pure metals the vacancy's energy was 0.3 eV from the measured one on average and up to 1.1 eV off; no alloy or metallic compound was checked, and of magnetic compounds only two oxides, whose O vacancies were 0.3 and 0.9 eV too high."}, "notes": ["It is in a supercell of 66 atoms that repeats every 10.5 Å.", "Its cell was run without spin, so no moment was looked for.", "In the compound the chemical potential of Ba is at most its element's, and wherever it is lower, the vacancy costs less by as much.", "An element's sites are numbered in the order in which the structure lists them.", "The values leave out spin–orbit coupling."], "structure": {"cell": {"a": 6.06, "c": 10.848}, "sites": [["Ba", "1a", 0, 0, 0], ["Ba", "2h", "1/3", "2/3", 0.3316], ["Ba", "2i", "2/3", "1/3", 0.2055], ["Ga", "2g", 0, 0, 0.3352], ["Ga", "3k", 0.8133, 0.1867, 0.5], ["Sn", "1c", "1/3", "2/3", 0]], "relaxed_in": "r²SCAN", "starting_structure": "a calculated one from the Materials Project"}, "values": {"formation_energy_with_its_atom_put_in_its_element_eV": 1.05, "the_same_with_no_atom_moved_eV": 1.9, "element_as": "bcc Ba (space group Im-3m)", "change_of_net_moment_muB": null}, "ground_state": {"method": "r²SCAN", "program": "dft", "energy_above_hull_meV_per_atom": 10, "magnetic_order": "none"}, "notes_on_the_results": {"notes": ["Of the sites that DFT relaxed, the cheapest is Ba3.", "Relaxing moves the nearest atoms: 6 Ga by between 0.01 Å inwards and 0.12 Å outwards; 6 Ba by 0.25 to 0.39 Å inwards; 3 Sn by 0.33 Å outwards.", "A learned potential (PET-OMat) gave DFT its first guesses, and found no other low minimum by pushing the atoms around this vacancy. From the undistorted crystal, DFT reached the same energy. Also relaxed: Ba2, 0.08 eV higher (its largest move is Ba's 0.69 Å); Ba1, 0.77 eV higher (its largest move is Ba's 0.42 Å). Part of that comparison is only on the relaxation's coarser k-points."]}, "run_times": {"this_property": ["The learned potential PET-OMat, relaxations of a supercell with a vacancy (65 atoms, 3 defect positions): 55 s on 16 vCPUs (AMD EPYC).", "r²SCAN relaxation in a fixed cell, 7 runs (18 k-points): from 86 s (65 atoms, 5 steps) to 2.7 min (65 atoms, 8 steps) on 16 vCPUs (Intel Xeon), summing to 14 min.", "r²SCAN single point, 6 runs: from 13 s (11 atoms, 648 k-points) to 2.2 min (65 atoms, 108 k-points) on 16 vCPUs (Intel Xeon), summing to 7.1 min.", "r²SCAN single point (11 atoms, 108 k-points): 21 s on 4 vCPUs (Intel Xeon).", "Together these used 5.9 vCPU-hours.", "Its runs, timed or not, include those on the perfect crystal, but not any shared ones behind its element's energy."]}}